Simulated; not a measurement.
{"material": "amorphous Si₅₃La₃₀Hf₁₇ oxide", "nominal_atomic_percent": {"Hf": 5.96, "La": 10.53, "O": 64.91, "Si": 18.6}, "how_its_cells_were_made": "The learned potential PET-MAD-S 1.6 cooled 6 melts of about 98 atoms (starting temperature 3600 to 4200 K) at 78 to 93 K/ps, with its pressure corrected to DFT's, to 45% of their starting temperature, and then to 300 K in a few ps. VASP, in r²SCAN+rVV10 without spin, then relaxed each glass's atoms and volume at 0 K. Springs kept the hot anions from pairing. So fast a quench leaves more disorder than a real glass has, and the composition may really crystallise or unmix.", "cell": "Number 4 of 6. One cell's values scatter about the glass's.", "atoms_in_the_cell": {"Hf": 6, "La": 10, "O": 63, "Si": 18}, "structure": {"method": "A learned potential's quench, last relaxed in r²SCAN+rVV10 by our DFT code.", "cubic_cell_side_angstrom": 11.156, "positions_angstrom": {"Hf": [[7.65, 1.42, 6.97], [9.09, 5.4, 1.5], [5.28, 3.95, 6.71], [10.94, 3.12, 3.03], [2.51, 5.42, 7.73], [7.3, 3.71, 3.89]], "La": [[1.26, 4.59, 10.84], [1.46, 10.36, 3.87], [5.94, 7.65, 1.59], [9.72, 8.59, 0.4], [5.34, 1.12, 4.39], [0.94, 0.52, 10.71], [1.5, 2.48, 6.79], [2.67, 6.13, 3.22], [8.32, 9.53, 5.08], [7.9, 1.85, 0.69]], "O": [[2.0, 6.53, 9.42], [1.14, 8.04, 3.51], [8.6, 5.91, 8.74], [8.7, 10.51, 1.49], [3.6, 8.37, 8.03], [4.47, 5.4, 1.72], [10.31, 10.29, 9.86], [8.8, 8.52, 8.91], [7.89, 7.44, 6.69], [8.04, 7.11, 0.94], [10.21, 1.91, 10.8], [5.81, 2.16, 7.28], [3.02, 6.69, 6.04], [10.21, 7.0, 2.29], [2.48, 8.99, 10.36], [0.87, 0.2, 6.08], [4.21, 7.81, 3.28], [0.21, 5.78, 4.29], [8.54, 4.27, 10.97], [3.31, 4.0, 6.53], [4.58, 5.44, 8.38], [6.86, 5.13, 6.82], [2.11, 10.56, 8.36], [9.16, 4.14, 3.14], [10.97, 4.31, 1.47], [6.58, 0.58, 10.56], [6.86, 0.06, 5.73], [1.93, 3.83, 3.31], [9.89, 7.92, 4.8], [9.83, 1.58, 2.31], [2.38, 2.52, 0.3], [4.57, 10.42, 9.37], [4.31, 7.18, 10.48], [2.98, 1.77, 4.89], [0.14, 10.51, 1.51], [9.38, 5.32, 6.05], [0.73, 5.08, 6.81], [2.06, 3.84, 8.81], [6.95, 4.58, 1.84], [5.45, 3.62, 4.77], [3.8, 2.07, 2.48], [7.4, 5.87, 4.36], [2.09, 9.16, 6.11], [6.37, 9.18, 3.65], [5.12, 3.06, 0.49], [10.25, 6.13, 10.79], [11.0, 3.35, 5.13], [0.21, 1.59, 8.58], [8.67, 2.17, 8.59], [2.1, 6.77, 0.84], [5.97, 5.32, 10.68], [5.52, 9.54, 0.54], [6.86, 2.04, 2.85], [7.98, 2.61, 5.47], [6.42, 7.32, 8.99], [4.72, 8.74, 5.71], [11.01, 9.31, 7.56], [4.06, 0.59, 0.33], [3.92, 10.38, 3.83], [8.83, 10.75, 7.43], [10.43, 4.02, 9.2], [10.11, 10.59, 3.84], [1.21, 1.48, 2.99]], "Si": [[1.15, 10.13, 7.05], [3.39, 8.19, 6.42], [10.87, 7.28, 3.74], [2.68, 7.37, 10.64], [4.82, 9.06, 4.1], [9.96, 11.1, 2.32], [2.52, 2.34, 3.47], [3.83, 2.1, 0.84], [5.59, 4.57, 0.94], [7.89, 5.94, 5.88], [5.29, 10.84, 10.81], [5.31, 6.27, 9.55], [3.26, 9.59, 9.04], [10.85, 4.92, 5.6], [7.89, 7.3, 8.33], [9.39, 5.1, 9.86], [10.11, 2.37, 9.24], [9.71, 9.84, 8.42]]}}, "density": {"method": "The volume that VASP's r²SCAN+rVV10 gave after the learned potential's quench.", "known_error": "It was 4% from the measured density (root mean square) in 45 oxide glasses and dense films.", "g_per_cm3": 4.75}, "thermal_conductivity": {"method": "Calculated by the harmonic theory of Allen and Feldman, in r²SCAN+rVV10 without spin, by our plane-wave PAW DFT code. That relaxed the cell's atoms again at its volume, to 0.003 eV/Å, and found its force constants by perturbation theory, at 500 eV and Γ. They were interpolated to 4×4×4 wavevectors, with the long-ranged forces of the Born charges. A mode's diffusivity sums its couplings to the others by the heat flux, and we gave that sum's delta function a Gaussian's standard deviation of 1.3 meV, which is four spacings of the lower half of the modes. The modes have Bose–Einstein statistics, and the structure is frozen at every temperature. Anharmonicity, the long free paths of sound waves, any electrons' heat and a film's interfaces are left out.", "known_error": "It usually reads low, and it failed its check on films. For about 55 bulk oxide glasses at room temperature, it gave a median 0.8 of the measured value, and 0.65 to 1.1 for eight in ten. About a quarter of those were measured as diffusivities, which we multiplied by our own heat capacities. For 19 oxide and nitride films the median was 0.8 too, but that range was 0.5 to 1.6, and it predicted the changes between one laboratory's films no better than assuming none. In–Zn and In–Ga–Zn oxides read 0.45 to 0.75, and no oxide of Hf or Zr could be checked. Other temperatures are nearly unchecked, and the cold values can be much lower still, as Si₃N₄'s was at 100 K.", "at_300_k_w_per_m_k": 0.603, "along_x_y_and_z_at_300_k_w_per_m_k": [0.614, 0.631, 0.563], "by_temperature_w_per_m_k": {"100 K": 0.323, "150 K": 0.431, "200 K": 0.507, "250 K": 0.562, "300 K": 0.603, "400 K": 0.658, "500 K": 0.692, "600 K": 0.713}}, "dielectric_response": {"method": "Perturbation theory in r²SCAN+rVV10 by our DFT code, on a shifted 2×2×2 mesh, with the ions' part from the harmonic modes at Γ. One soft mode can dominate that part in a cell.", "known_error": "These weren't themselves checked against measurements. In 356 oxide cells both constants were a median 2% above those of a method in VASP, whose static constant erred by about 25% against measured oxides. That one was 1.6 to 1.8 times too high for five of nine films with much La or Zr, and only 0.4 to 0.6 of the four highest measured constants, those of Nb₂O₅, SrTa₂O₆, LaLuO₃ and a bismuth borate.", "electronic_dielectric_constant": 3.09, "static_dielectric_constant": 11.3, "mean_born_charges_e": {"Hf": 4.52, "La": 4.06, "O": -2.01, "Si": 3.27}}, "run_times": ["r²SCAN+rVV10 relaxation, perturbation theory with a field and Allen–Feldman sums in our DFT code (97 atoms): 542 s on 16 vCPUs (AMD EPYC)."]}